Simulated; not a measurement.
{"formula": "GeI2", "space_group": "P6_3mc", "property": "Pockels effect", "method": {"name": "r²SCAN perturbation theory for χ⁽²⁾, the Raman tensors and the Born charges, and r²SCAN+rVV10 finite displacements for the vibrations at Γ, in a clamped cell at 0 K and at low optical frequency", "program": "Our DFT code, with our own scripts for combining those by Veithen, Gonze and Ghosez's formula", "known_error": "In our tests on ten bulk crystals with gaps over 1.5 eV in r²SCAN, a main entry was typically 16% from the measured one and 0.6 to 1.3 times it, but three or four times off against films of AlN and GaN, and other entries were rougher."}, "notes": ["r is in Voigt's notation, with x along a and z along c. Symmetry gives the entries that aren't listed, and all change sign in the inverted crystal.", "Each largest value is over all polarisations of the light and directions of the field. The field's sense, which isn't given, is the one that makes r positive, and its parts' signs follow that.", "A field E changes the refractive index n by −n³rE/2.", "The values leave out spin–orbit coupling.", "The remaining notes are on the crystal's structure and ground state.", "The gap of a halide in r²SCAN+rVV10 is typically 25 to 35% too narrow, by our tests.", "With spin–orbit coupling a gap in r²SCAN+rVV10 is usually too narrow, so it needn't be nearer the real one than the gap without."], "structure": {"cell": {"a": 4.22, "c": 13.831}, "sites": [["Ge", "2b", "1/3", "2/3", 0], ["I", "2a", 0, 0, 0.1265], ["I", "2b", "1/3", "2/3", 0.3735]], "relaxed_in": "r²SCAN+rVV10", "starting_structure": "a calculated one from the Materials Cloud three-dimensional crystals database, as copied in the data set Massive Atomic Diversity"}, "values": {"largest_r_pm_per_V": 1.34, "largest_n3r_pm_per_V": 22.4, "largest_n3r_over_the_permittivity_along_the_field_pm_per_V": 1.76, "of_the_largest_r": {"light_polarised": "at θ = 41° from z, at any φ", "field": "at θ = 65° from z and at the light's φ", "electrons_part_pm_per_V": 0.36, "ions_part_pm_per_V": 0.98, "clamped_permittivity_along_the_field": 47.6, "vibrations_that_give_most": [{"frequency_cm-1": 62, "part_pm_per_V": 1.01, "kinetic_energy": "78% on Ge and 22% on I"}]}, "of_the_largest_n3r": {"light_polarised": "at θ = 53° from z, at any φ", "field": "at θ = 71° from z and at the light's φ", "refractive_index": 2.613, "r_pm_per_V": 1.25, "electrons_part_pm_per_V": 0.28, "ions_part_pm_per_V": 0.97, "vibrations_that_give_most": [{"frequency_cm-1": 62, "part_pm_per_V": 1.02, "kinetic_energy": "78% on Ge and 22% on I"}]}, "of_the_largest_n3r_over_the_permittivity": {"light_polarised": "along c", "field": "along c", "refractive_index": 2.292, "r_pm_per_V": 0.88, "electrons_part_pm_per_V": 0.7, "ions_part_pm_per_V": 0.18, "clamped_permittivity_along_the_field": 6.02, "vibrations_that_give_most": [{"frequency_cm-1": 105, "part_pm_per_V": 0.12, "kinetic_energy": "100% on I"}, {"frequency_cm-1": 176, "part_pm_per_V": 0.06, "kinetic_energy": "78% on Ge and 22% on I"}]}, "r_pm_per_V": {"r51": 1.23, "r33": 0.88, "r13": 0.15}, "electrons_parts_pm_per_V": {"r51": 0.19, "r33": 0.7, "r13": 0.12}, "ions_parts_pm_per_V": {"r51": 1.04, "r33": 0.18, "r13": 0.03}, "refractive_indices_for_light_polarised": {"across c": 2.874, "along c": 2.292}}, "ground_state": {"method": "r²SCAN+rVV10", "program": "our DFT code", "energy_above_hull_meV_per_atom": 0, "magnetic_order": "none"}, "repeats": [{"of": "the Pockels tensor", "report": ["Pockels effect: ABINIT reaches it only in the LDA, so both programs were run in that, on the same structure. ABINIT has norm-conserving potentials. Their differences in the permittivity, the Born charges and the force constants were added to those in r²SCAN+rVV10, and those in χ⁽²⁾ and the Raman tensors in proportion to these tensors' size.", "The largest r is then 1.30 pm/V, n³r is 21.4 pm/V, and n³r over the permittivity 1.78 pm/V.", "The repeat adds ABINIT's difference from our DFT code, which is known only in the LDA. So it tests neither our DFT code's nonlinear response in any other functional, nor our own scripts, which work out the figures for both codes."], "run_times": {"this_calculation": ["Our DFT code, LDA DFPT Raman tensors and χ⁽²⁾ with their ground state (6 atoms, 72 k-points, 300-point k-mesh for the density and further k-points of its own for the field's response): 1.9 min on 16 vCPUs (Intel Xeon).", "Our DFT code, LDA DFPT Γ-point phonons, permittivity and Born charges with their ground state (6 atoms, 98 k-points, further k-points of its own for the field's response): 2.0 min on 4 vCPUs (Intel Xeon)."]}}], "notes_on_the_results": {"notes": ["The electrons' response keeps r²SCAN's own gap, which is about 2.2 eV on its k-mesh, though a mesh can miss the band edges. The cell is clamped, as above its acoustic resonances, so the part that a piezoelectric strain adds is left out."]}, "run_times": {"this_property": ["Our DFT code, r²SCAN DFPT Raman tensors and χ⁽²⁾ with their ground state (6 atoms, 72 k-points, 243-point k-mesh for the density and further k-points of its own for the field's response): 2.0 min on 16 vCPUs (Intel Xeon).", "Our DFT code, r²SCAN+rVV10 finite-difference Γ-point phonons with their ground state (6 atoms, 98 k-points): 26 s on 16 vCPUs (Intel Xeon).", "Our DFT code, r²SCAN DFPT permittivity and Born charges with their ground state (6 atoms, 98 k-points, further k-points of its own for the field's response): 43 s on 4 vCPUs (Intel Xeon).", "Together these used 41 vCPU-minutes."]}}